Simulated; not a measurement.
{"formula": "K2CuMnBr6", "space_group": "I4/m", "property": "orbital make-up of the electronic states", "method": {"name": "r²SCAN+U+rVV10 (U = 1.7 eV on Mn), with Löwdin's projections of the states", "program": "our DFT code", "known_error": "In our tests on eleven compounds of Cr to Ni, VASP's U, which acts on other orbitals than our DFT code's, gave the d states 1 to 9 points more of the valence edge, in one made the lowest empty state another band's, and moved the d states' centre up by up to 0.4 eV and the anion's p down by up to 0.6 in the five where those were compared, while another choice of orbitals often changes a share by 10 to 60% of itself."}, "notes": ["Our DFT code projects the states on free atoms' orbitals, made orthogonal by Löwdin's method, and our own script averages over energy, so counts and shares are approximate.", "A shell's centre is the mean energy of the middle 80% of its filled states, over all its element's atoms, and its marks are the means around their 10% and 90% points. Its count includes its share of the bonds, so a formally empty shell has one too.", "Energies are from the valence-band top, and states are counted down to −12 eV, or −17 for K 3p and Br 4p. A shell may have gaps between its marks, so its centre is a mean and needn't be a level. Weight in a distant band can pull a mark far out, and the centre too.", "The U lowers the filled states of the shell that it acts on and raises the empty ones, so these figures depend on its size.", "The shares of the highest filled and the lowest empty state are means over any states that are degenerate with them. Those within 0.3 eV can differ, since a flatter band nearby can outweigh that state.", "The rest of the states lies in shells that aren't named, such as most elements' outer s, or in no orbital, as between the atoms. Most metals' empty p shells aren't projected on, so their neighbours' counts and shares take in part of that weight.", "These states are calculated without spin–orbit coupling, which would split Br 4p.", "The remaining notes are on the crystal's structure and ground state.", "r²SCAN binds monovalent Cu in halides too weakly against divalent Cu and the metal, by 0.3 to 0.5 eV for each Cu atom in our tests against measurement. So it makes the real CuCl, CuBr and CuI unstable, and halides with less Cu too stable.", "r²SCAN+U+rVV10 can choose the wrong magnetic order, or give one to a crystal that really has none."], "caution": "The crystal's structure or ground state is in some doubt; see the notes after the results.", "structure": {"cell": {"a": 7.042, "c": 11.212}, "sites": [["K", "4d", 0, 0.5, 0.25], ["Cu", "2a", 0, 0, 0], ["Mn", "2b", 0, 0, 0.5], ["Br", "4e", 0, 0, 0.2686], ["Br", "8h", 0.1774, 0.2983, 0]], "relaxed_in": "r²SCAN+U+rVV10 (U = 1.7 eV on Mn)", "starting_structure": "a calculated one from the Open Quantum Materials Database"}, "values": {"filled_shells": {"K 3p": {"electrons_per_atom": 6.0, "centre_eV": -12.94, "lower_mark_eV": -13.0, "upper_mark_eV": -12.9}, "Cu 3d": {"electrons_per_atom": 9.5, "centre_eV": -2.43, "lower_mark_eV": -4.0, "upper_mark_eV": -1.2}, "Mn 3d": {"electrons_per_atom": 5.2, "centre_eV": -3.87, "lower_mark_eV": -4.7, "upper_mark_eV": -1.8}, "Br 4p": {"electrons_per_atom": 5.6, "centre_eV": -2.36, "lower_mark_eV": -4.4, "upper_mark_eV": -1.1}}, "shares_within_0.3_eV_of_the_valence_band_top_percent": {"Br 4p": 65, "Cu 3d": 17, "Mn 3d": 15, "the rest": 3}, "shares_within_0.3_eV_of_the_conduction_band_bottom_percent": {"Br 4p": 52, "Cu 3d": 40, "Mn 3d": 4, "the rest": 4}, "shares_of_the_highest_filled_state_percent": {"Br 4p": 64, "Cu 3d": 16, "Mn 3d": 15, "the rest": 4}, "shares_of_the_lowest_empty_state_percent": {"Cu 3d": 50, "Br 4p": 46, "the rest": 4}, "other_spins_edge_below_the_valence_band_top_eV": 0.73, "other_spins_edge_above_the_conduction_band_bottom_eV": 2.79, "top_and_bottom_have_opposite_spins": false}, "ground_state": {"method": "r²SCAN+U+rVV10", "program": "our DFT code", "energy_above_hull_meV_per_atom": 26, "magnetic_order": "ferrimagnetic"}, "notes_on_the_results": {"notes": ["The highest energy at which K 3p holds most of the states is −12.86 eV, and the next band begins 7.00 eV above that.", "The remaining notes are on the crystal's structure and ground state.", "The crystal's relaxation began in space group C2/m with 10 atoms in the primitive cell, and ended within 0.03 Å of the higher symmetry of space group I4/m.", "The gap depends on the magnetic order: on the k-points of the final runs in r²SCAN+U+rVV10, an order with opposed spins at +5.4 meV per Mn has a gap about 0.3 eV wider than the given order's.", "The electrons with a U may settle in several states, and this is the lowest that a search found in this cell.", "The crystal has moments on Cu, which has no U, and in our tests on such compounds so narrow a gap in r²SCAN+U+rVV10 was typically a seventh of HSE06's."]}, "run_times": {"this_property": ["Our DFT code, r²SCAN+U+rVV10 single point with density of states (20 atoms, 48 k-points, 320-point k-mesh for the density of states, spin-polarised): 5.8 min on 16 vCPUs (Intel Xeon)."]}}